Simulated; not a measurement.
{"kind": "a ferroelectric domain wall in a random alloy", "material": "Al₀.₉₅₄B₀.₀₄₆N", "phase": "wurtzite (P6₃mc), whose non-polar parent has flat hexagonal layers. That phase is assumed, and needn't be the stable one, nor switch in practice", "condition": "on its own relaxed lattice", "wall": "180° wall on (21-30), an IDB* with a kink every 2½ cells, whose step moves those kinks", "method": "Plane-wave PAW DFT at 0 K, with no applied field and no zero-point energy, in the DFT code, whose builds are named with the runs below. The main method is r²SCAN+rVV10, on whose forces the structures were relaxed. The periodic cell has 216 sites and two walls, and is 27 Å long. It holds one random arrangement (number 2), with the guests spread evenly over the planes, and its lattice is the single domain's, relaxed in the host's shape. The wall's energy is the mean of four walls, from two cells in which the domains have changed places, so that the alloy's local preference for either domain cancels. One wall was then put at four places, 1.0 Å apart, which climbing elastic bands join. The learned potential PET-MAD proposed starts and steps. It relaxed 6 shaken copies of each single domain, 11 of each place of the wall and several starting paths for each band, and DFT tried the lowest. A copy of a single domain in which a row had reversed wasn't counted, though in a rich alloy one can be lower. The values in r²SCAN, PBEsol, LDA and HSE06 are single points on the main method's structures, stretched as each one's lattice of the pure host is, which tend to agree better than separate relaxations would. In a rich alloy the pure host's stretch leaves the other methods under stress. The DFT code's energies are on a shifted 2×2×1 k-mesh, at a cutoff of 540 eV (510 in HSE06). Its search for lower electronic states was on for each of those points, which were closed shells, without spin. Each step reverses only two columns, so its barrier goes by the few cations in those, and no mean is given.", "numerical_checks": "One arrangement in a small cell is only a sample. Along one series of AlScN the wall's energy strayed from a smooth trend by up to about 20%. Barriers hold only for the cell that is named, since in AlN eight lone defects' effects on one changed by 100% of their mean size, on average, in a cell of twice the area.", "series": ["The 180° wall on (21-30), an IDB* with a kink every 2½ cells, whose step moves those kinks, in AlN alloyed with B, in arrangement 2, changing the share of its Al that is replaced", "The 180° wall on (21-30), an IDB* with a kink every 2½ cells, whose step moves those kinks, in AlN with about 4% of its Al replaced, in arrangement 2, changing the guests"], "lab_check": "No measured barrier or binding energy was found, nor any directly measured wall energy, so those are unchecked. The main method met five of six marks on walls' structure and gap, which were set beforehand. At GaN's (10-10) wall one domain's Ga layers lie 7.5 pm along c from the other's N layers, against a measured 8 ± 1 (7% less), and the wall expands by 4.7 pm, against 0 ± 4, which is the miss (1.7% of the planes' spacing; Labat et al., doi:10.1021/acsnano.5b03857). That plane is lower than (11-20), as is seen. The gap there is unchanged within 0.4%, where luminescence suggests a fall of 0.55% (arXiv:1607.04036). That met its mark only barely, so small changes of a gap shouldn't be trusted. In GaN with 31% Sc, the steps between facing columns are 2% larger for the metals, and 15% smaller for N, than those imaged in a film that its authors modelled at that share (arXiv:2312.08645).", "wall_energy_mJ_per_m2": {"r²SCAN+rVV10": 310, "r²SCAN": 296, "PBEsol": 302, "LDA": 318, "HSE06": 300}, "agreement": "The methods agree on the sign of the wall's energy, and span 7% of the largest value.", "frame": "The wall lies in the xy plane, with the domain A above it and B below, and a step moves it upwards, so that B grows. From the non-polar parent, A's cations are shifted against its anions towards +x, and B's towards −x, and at a 90° wall both towards +z as well. A row is a line of atoms along x.", "steps": [{"band": 1, "cations_in_the_rows_that_reverse": {"Al": 4}, "barrier_upwards_and_downwards_eV": {"r²SCAN+rVV10": [0.984, 0.927], "r²SCAN": [0.987, 0.93], "PBEsol": [0.901, 0.842], "LDA": [0.935, 0.876], "HSE06": [0.969, 0.909]}}, {"band": 2, "cations_in_the_rows_that_reverse": {"Al": 4}, "barrier_upwards_and_downwards_eV": {"r²SCAN+rVV10": [0.929, 0.953], "r²SCAN": [0.933, 0.956], "PBEsol": [0.839, 0.863], "LDA": [0.872, 0.897], "HSE06": [0.91, 0.934]}}, {"band": 3, "cations_in_the_rows_that_reverse": {"Al": 4}, "barrier_upwards_and_downwards_eV": {"r²SCAN+rVV10": [0.925, 0.967], "r²SCAN": [0.928, 0.97], "PBEsol": [0.837, 0.883], "LDA": [0.872, 0.917], "HSE06": [0.906, 0.951]}}], "in_r²SCAN+rVV10": {"lattice_Å": {"a": 3.08, "c": 4.936}, "shift_between_the_domains_as_a_share_of_the_pure_host's": 0.995, "wall's_area_in_the_cell_Å2": 80.5, "pure_host's_wall_energy_mJ_per_m2": 292, "bonds_and_charges": {"about": "An ion's neighbours are the counter-ions within 1.27 times the mean of its three shortest bonds.", "in_a_single_domain": {"Al": {"ions_by_number_of_neighbours": {"4": 103}, "shortest_mean_longest_bond_Å": [1.849, 1.887, 1.941], "least_and_most_Bader_charge": [2.49, 2.5]}, "N": {"least_and_most_Bader_charge": [-2.5, -2.41]}, "B": {"ions_by_number_of_neighbours": {"4": 5}, "shortest_mean_longest_bond_Å": [1.637, 1.662, 1.675], "least_and_most_Bader_charge": [2.19, 2.2]}}, "within_2.9_Å_of_the_walls": {"Al": {"ions_by_number_of_neighbours": {"4": 46}, "shortest_mean_longest_bond_Å": [1.832, 1.88, 1.948], "least_and_most_Bader_charge": [2.5, 2.51]}, "N": {"least_and_most_Bader_charge": [-2.51, -2.41]}, "B": {"ions_by_number_of_neighbours": {"4": 2}, "shortest_mean_longest_bond_Å": [1.637, 1.658, 1.676], "least_and_most_Bader_charge": [2.2, 2.21]}}}}, "gap_on_the_k-mesh,_which_misses_Γ,_in_a_single_domain_and_with_the_walls_eV": {"r²SCAN+rVV10": [5.73, 5.59], "HSE06": [6.49, 6.35]}, "structure_in_r²SCAN+rVV10": {"about": "The atoms within 2.9 Å of the plane where the domains were joined, in Å.", "cell": [[9.873, 0.0, 0.0], [0.0, 8.149, 0.0], [0.01, 2.897, 27.301]], "atoms": ["B -0.458 2.320 -2.690", "N 2.673 2.334 -2.704", "Al 4.533 2.331 -2.694", "N 7.776 2.335 -2.692", "Al 2.003 4.028 -2.365", "N 0.093 3.872 -2.393", "Al 7.037 4.055 -2.342", "N 5.146 4.065 -2.366", "Al -0.429 7.609 -1.721", "N 2.631 7.585 -1.701", "Al 4.519 7.591 -1.703", "N 7.572 7.564 -1.694", "Al 2.026 1.177 -1.429", "N 0.084 1.289 -1.532", "Al 7.066 1.175 -1.384", "N 5.138 1.168 -1.384", "Al -0.426 4.647 -0.726", "N 2.612 4.656 -0.715", "Al 4.536 4.680 -0.703", "N 7.540 4.668 -0.651", "Al 2.064 6.390 -0.386", "N 0.152 6.402 -0.409", "Al 6.993 6.406 -0.351", "N 5.079 6.418 -0.362", "Al 0.215 1.779 0.325", "N 2.129 1.734 0.353", "Al 5.204 1.759 0.401", "N 7.105 1.749 0.393", "Al 2.703 3.460 0.726", "N -0.314 3.487 0.723", "Al 7.663 3.456 0.792", "N 4.631 3.489 0.748", "Al 0.242 6.989 1.380", "N 2.161 6.985 1.386", "Al 5.174 7.000 1.423", "N 7.087 6.997 1.436", "Al 2.716 0.581 1.704", "N -0.331 0.586 1.667", "Al 7.670 0.612 1.738", "N 4.613 0.595 1.765", "Al 0.207 4.068 2.397", "N 2.098 4.067 2.393", "Al 5.231 4.059 2.433", "N 7.141 3.961 2.547", "Al 2.725 5.812 2.714", "N -0.330 5.829 2.716", "Al 7.666 5.794 2.749", "N 4.616 5.821 2.751"]}, "run_times": ["r²SCAN+rVV10 relaxation of the unit cell, with starts or steps proposed by the learned potential PET-MAD, and its Berry phases (4 atoms): 26 s on 8 vCPUs (AMD EPYC).", "r²SCAN+rVV10 relaxations and elastic bands of a clean wall in the DFT code, with starts or steps proposed by the learned potential PET-MAD (108 atoms): 710 s on 8 vCPUs (AMD EPYC).", "r²SCAN+rVV10 single points, with a search for lower electronic states (108 atoms): 142 s on 8 vCPUs (AMD EPYC).", "r²SCAN+rVV10 relaxations of the alloy's two single domains, in the DFT code, with starts or steps proposed by the learned potential PET-MAD (216 atoms): 324 s on 16 vCPUs (AMD EPYC).", "r²SCAN+rVV10 relaxations of the alloy with the wall at one place, in the DFT code, with starts or steps proposed by the learned potential PET-MAD, 5 runs (216 atoms): 170 to 291 s each on 16 vCPUs (AMD EPYC, Intel Xeon).", "r²SCAN+rVV10 elastic bands of one step of the wall, in the DFT code, with starts or steps proposed by the learned potential PET-MAD, 3 runs (216 atoms): 714 to 856 s each on 16 vCPUs (AMD EPYC, Intel Xeon).", "r²SCAN+rVV10 single points, with a search for lower electronic states (216 atoms): 545 s on 16 vCPUs (AMD EPYC).", "r²SCAN relaxation of the unit cell, with starts or steps proposed by the learned potential PET-MAD, and its Berry phases (4 atoms): 22 s on 8 vCPUs (AMD EPYC).", "r²SCAN single points, with a search for lower electronic states (216 atoms): 442 s on 16 vCPUs (AMD EPYC).", "PBEsol relaxation of the unit cell, with starts or steps proposed by the learned potential PET-MAD, and its Berry phases (4 atoms): 20 s on 8 vCPUs (AMD EPYC).", "PBEsol single points, with a search for lower electronic states (216 atoms): 269 s on 16 vCPUs (AMD EPYC).", "LDA relaxation of the unit cell, with starts or steps proposed by the learned potential PET-MAD, and its Berry phases (4 atoms): 17 s on 8 vCPUs (AMD EPYC).", "LDA single points, with a search for lower electronic states (216 atoms): 233 s on 16 vCPUs (AMD EPYC).", "HSE06 relaxation of the unit cell, with starts or steps proposed by the learned potential PET-MAD (4 atoms): 19 s on 8 vCPUs (AMD EPYC).", "HSE06 single points, with a search for lower electronic states (216 atoms): 122 s on one H200."]}